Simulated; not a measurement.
{"formula": "Cs2PbNp3S8", "space_group": "R3m", "property": "relaxed structure and formation energy", "method": {"name": "r²SCAN+rVV10", "program": "dft", "known_error": "On compounds of Pa to Cm in our tests, with or without rVV10, it missed over 50 measured formation enthalpies by 0.07 to 0.08 eV per atom and 147 volumes by 2.2% on average."}, "notes": ["A learned potential took the relaxation's first steps, and DFT finished it. No distortion of lower symmetry was looked for, except any that an order of spins or orbitals brings, so the crystal may be unstable against one.", "The values with spin–orbit coupling rest on a further run, with no atom moved and the spins started along c. All the others leave it out. With Pa to Cm we haven't tested the coupling's effect on the formation energy against measurement, and it can differ much between functionals and between programs.", "The hull is built from a list of measured and predicted phases of these elements, in the same method. Most of those were relaxed by a learned potential and then loosely by DFT, which in a few left the potential's cell as it was.", "In our tests the cohesive energies of Th to Cm missed by up to 1 eV per atom.", "Without spin–orbit coupling, which lowers free atoms of Tl, Pb, Bi and Po, the cohesive energy is too high.", "A label such as Cs1 counts that element's sites, in the structure's order.", "The formation energy is relative to bcc Cs, fcc Pb, α-Np and orthorhombic S₈.", "Our list of phases has no other structure of this formula, so none was compared.", "A partly filled 5f shell has several states in r²SCAN, and a calculation can end in one that is up to 0.1 eV per atom above the lowest, with another gap and another ranking of the magnetic orders.", "The moments on neptunium are the spins alone, without the orbital moment, which opposes the spin and is usually as large or larger. The real moments on neptunium, and their order, may be quite different, or they may vanish.", "Neptunium has no stable isotope, so this crystal is radioactive.", "With spin–orbit coupling a gap in r²SCAN+rVV10 is usually too narrow, so it needn't be nearer the real one than the gap without.", "r²SCAN+rVV10 can choose the wrong magnetic order, or give one to a crystal that really has none."], "structure": {"cell": {"a": 8.105, "c": 25.029}, "sites": [["Cs", "3a", 0, 0, 0], ["Cs", "3a", 0, 0, 0.3565], ["Pb", "3a", 0, 0, 0.6007], ["Np", "9b", 0.1686, 0.8314, 0.8299], ["S", "3a", 0, 0, 0.2217], ["S", "3a", 0, 0, 0.7743], ["S", "9b", 0.1536, 0.8464, 0.1087], ["S", "9b", 0.1749, 0.8251, 0.5572]], "relaxed_in": "r²SCAN+rVV10", "before_relaxation": {"source": "a calculated one from the Alexandria database", "space_group": "R3m", "cell": {"a": 8.138, "c": 25.251}, "sites": [["Cs", "3a", 0, 0, 0], ["Cs", "3a", 0, 0, 0.359], ["Pb", "3a", 0, 0, 0.5996], ["Np", "9b", 0.1688, 0.8312, 0.8308], ["S", "3a", 0, 0, 0.2211], ["S", "3a", 0, 0, 0.7779], ["S", "9b", 0.1504, 0.8496, 0.1097], ["S", "9b", 0.1753, 0.8247, 0.5561]]}}, "values": {"formation_energy_eV_per_atom": -1.549, "energy_above_hull_meV_per_atom": 97, "cohesive_energy_eV_per_atom": 4.69, "band_gap_eV": 1.06, "gap_is_direct": true, "least_direct_gap_eV": 1.06, "density_g_per_cm3": 5.04, "volume_Å3_per_atom": 33.9, "magnetic_order": "antiferromagnetic", "kind_of_order_is_decided_in_this_method": true, "net_moment_μB_per_formula_unit": 0.0, "formation_energy_with_spin_orbit_eV_per_atom": -1.531, "band_gap_with_spin_orbit_eV": 0.94, "dimensions_of_bonding": 3, "is_polar": true, "nearest_neighbours_Å": {"Np–S": 2.62, "Pb–S": 2.69, "Cs–S": 3.31}, "neighbours": {"Cs1": "6 S (3 at 3.47 and 3 at 3.53 Å)", "Cs2": "4 S (3 at 3.31 and 1 at 3.37 Å) [CsS₄, with angles of 83 and 130°]", "Pb": "3 S at 2.69 Å [PbS₃ trigonal pyramid]", "Np": "6 S (2 at 2.62, 1 at 2.74 and 3 at 2.75 Å) [NpS₆ octahedron, angles 83 to 98°]", "S1": "3 Np at 2.74 Å and 1 Cs at 3.37 Å", "S2": "3 Np at 2.75 Å", "S3": "2 Np at 2.62 Å (100° apart) and 2 Cs at 3.31 and 3.47 Å", "S4": "1 Pb at 2.69 Å, 2 Np at 2.75 Å and 1 Cs at 3.53 Å"}, "lowest_mixture_of_other_formulas": [{"formula": "Cs2PbNpS4", "space_group": "P2/m", "share_of_atoms": 0.476, "formation_energy_eV_per_atom": -1.488, "structure_is_from": "Alexandria"}, {"formula": "Np3S5", "space_group": "Pnma", "share_of_atoms": 0.286, "formation_energy_eV_per_atom": -2.07, "structure_is_from": "the Materials Project"}, {"formula": "CsNp2S6", "space_group": "Immm", "share_of_atoms": 0.214, "formation_energy_eV_per_atom": -1.539, "structure_is_by_analogy": true}, {"formula": "PbS", "space_group": "Fm-3m", "share_of_atoms": 0.024, "formation_energy_eV_per_atom": -0.671, "structure_is_from": "the Materials Project"}], "energy_above_that_mixture_meV_per_atom": 97}, "notes_on_the_results": {"notes": ["Through its 3 S, Pb shares corners with 6 Np. Through its 6 S, Np shares edges with 4 Np, and corners with 2 Pb. That count leaves out Cs.", "Its gap is called direct or indirect in the zone of the magnetic cell, which is twice as large as the crystal's primitive cell and folds its bands. r²SCAN puts the filled 5f levels of neptunium too high and the empty ones too low, so the real gap may be much wider than r²SCAN's.", "Spin–orbit coupling changes the gap by at most a third, and on average narrows the direct gaps by under a third of the least one, so the bands are taken not to be inverted by it."]}, "run_times": {"relaxation_and_ground_state": ["The learned potential PET-OMat, first guess at the structure, which DFT may not use (14 atoms): 6 s on 4 vCPUs (AMD EPYC).", "r²SCAN+rVV10 single point, 3 runs (14 atoms): from 88 s (50 k-points, light settings) to 13 min (25 k-points, spin-polarised) on 4 vCPUs (Intel Xeon), summing to 17 min.", "r²SCAN+rVV10 single point, 11 runs (spin-polarised): from 58 s (14 atoms, 4×4×4 k-mesh, light settings) to 25 min (28 atoms, 48 k-points) on 16 vCPUs, summing to 87 min.", "r²SCAN+rVV10 relaxation, 2 runs (spin-polarised): 7.3 min (28 atoms, 12 k-points, 4 steps) and 8.2 min (14 atoms, 50 k-points, 6 steps) on 16 vCPUs.", "r²SCAN+rVV10 relaxation, with its SCF unconverged (28 atoms, 12 k-points, spin-polarised): 2.4 min on 16 vCPUs (AMD EPYC).", "r²SCAN+rVV10 single point with band energies, 3 runs (28 atoms, spin-polarised): from 3.9 min (8 k-points, bands at 12 k-points) to 20 min (48 k-points, bands at 44 k-points) on 16 vCPUs, summing to 32 min.", "r²SCAN+rVV10+SOC single point with band energies, 2 runs (28 atoms, 8 k-points): 12 min (bands at 12 k-points) and 2.8 h (with a search for the band edges over many further k-points) on 16 vCPUs.", "Together these used 85 vCPU-hours."]}}